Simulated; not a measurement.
{"material": "amorphous SiO₂/largely crystalline HfO₂ with an oxide layer of 75% Ti and 25% V", "family": "dipole layers between amorphous silica and largely crystalline hafnia", "design": {"dopant": "V", "codopant": "Ti", "share": 75}, "added_cations_1e14_per_cm2": {"Ti": 5.44, "V": 1.81}, "method": "Learned potentials made this structure. NEP89 quenched the two films, and PET-MAD relaxed them, and then, with every mass set to 25 u, melted the middle of the stack at 5000 K, held it at 3200 K for 4.5 ps, cooled it to 1400 K in 9 ps and then to 100 K, and relaxed it. r²SCAN at 500 eV (PAW, Γ point, dipole correction) then relaxed it for up to 12 steps, towards 0.12 eV/Å. Atoms tagged 0 stayed where the potentials put them, and those tagged 2 moved as one body. The undoped stacks' and crystalline oxides' values were calculated beforehand in the DFT code, with the same PAW files. A threshold shift is the vacuum step of a blank, which is the same stack with a layer of HfO₂, less this stack's.", "check_against_measurements": "This method missed its check: for six elements, differences between mean shifts were 0.32 V off, where 0.25 was allowed and predicting no change gives 0.44. That supports a large change's direction, and not its size. The other quantities are unchecked. Measured with Ti alone, in other stacks: about +0.25 V for 1 nm of its oxide (Maeng et al., Applied Physics Letters 96, 082905, 2010). No measured shift was compared for V.", "limits": "There is no silicon channel, gate metal or fixed charge, and the layer was put at the interface by hand. The potentials have no explicit long-range electrostatics. PET-MAD's energies favour large dipoles more than r²SCAN's do, so it probably exaggerates differences between layers. The slab's free faces can set its gap. The melt's height is fixed by an assumed volume for each oxide, which the added thickness mostly repeats.", "note": "This is one small glass. Its step scatters from glass to glass by 0.6 to 1.2 V, depending on the layer, so only the mean of many is a prediction. A state's shares are as the DFT code divides it among the atoms, and another division would give other shares.", "zero_of_the_shifts": "The blank only adds HfO₂ to HfO₂, which should shift nothing, yet its vacuum step lies 0.26 ± 0.05 V from that of the stack with no layer, for an unknown cause. So the zero of these shifts is unsure by about that much, and those from the blank were mostly more negative than the measured ones. This layer's mean shift is negative from the blank and positive from the stack with no layer, so the calculation doesn't show which way it moves a threshold.", "threshold_shift_of_all_cells_V": {"mean": -0.18, "standard_error": 0.066, "cells": 126, "mean_from_the_stack_with_no_layer": 0.095}, "r2SCAN": {"vacuum_step_hafnia_less_silica_eV": -0.531, "slab_gap_eV": 2.399, "highest_filled_state_shares": {"O": 0.95, "Si": 0.0, "Hf": 0.05, "Ti": 0.0, "V": 0.0}, "lowest_empty_state_shares": {"O": 0.25, "Si": 0.01, "Hf": 0.01, "Ti": 0.22, "V": 0.51}, "threshold_shift_V": -1.375, "largest_force_left_eV_per_angstrom": 0.396, "dopants": {"Ti": {"effective_coordination_number": 4.49, "oxygen_bond_angstrom": 1.884, "share_of_its_oxygens_on_Si": 0.22, "share_of_its_oxygens_on_Hf": 0.65}, "V": {"effective_coordination_number": 3.85, "oxygen_bond_angstrom": 1.708, "share_of_its_oxygens_on_Si": 0.25, "share_of_its_oxygens_on_Hf": 0.5}}, "Si_O_Si_bridges": 44, "oxygens_on_one_Si": 8, "O_O_bonds": 0}, "structure_from_the_learned_potentials": {"cell_angstrom": [10.5, 10.5, 29.0], "elements": "O O O O O Si O Si O O O O Si O Si O Si O Si O O O O Si O Si Si Si O Si O O O Si O Si Si O Si Si O O Si O O Si O Si O O O O O O O Si Si O O O O Si O O O O O O Si O O Si O Hf O O O O Hf Hf O O Hf O O Hf O O Hf O Hf O O O O O Hf O Hf O O O O O O O Hf O O O Hf Hf Hf O O Hf O Hf Hf O O O Hf Hf Hf O O O O O O Hf Hf Hf O O Hf O O O O O O Hf O Ti O Ti O O Ti O O V O O O V O O O O Ti O Ti O Ti O O", "tags": "0001011101010110011000000001011011100000001011011100110001011111101111011222212112112211212122221211222212212112211212122211112221121112111112121111111111111111111111111", "positions_angstrom": [[1.98, 3.914, 7.878], [7.871, 2.614, 7.996], [5.545, 5.747, 6.5], [4.914, 7.977, 10.192], [4.013, 0.08, 5.92], [10.333, 0.74, 11.678], [3.406, 4.784, 10.231], [8.965, 3.624, 12.034], [9.98, 6.447, 5.118], [7.469, 3.733, 12.707], [4.756, 4.007, 8.268], [6.167, 0.6, 11.602], [0.583, 4.335, 8.608], [7.106, 9.457, 9.871], [3.549, 8.325, 10.983], [0.914, 9.46, 8.858], [7.845, 2.907, 6.381], [1.32, 7.308, 17.518], [1.94, 0.039, 9.47], [8.814, 4.104, 5.86], [8.344, 1.584, 5.546], [6.611, 7.559, 8.177], [1.002, 4.284, 5.464], [5.262, 9.753, 6.536], [1.362, 9.98, 6.344], [8.335, 0.04, 6.068], [10.143, 5.045, 5.959], [7.572, 0.164, 10.834], [5.351, 8.254, 5.913], [2.214, 0.623, 13.497], [7.251, 8.524, 13.927], [2.798, 0.661, 8.172], [4.958, 5.09, 13.188], [3.557, 8.442, 14.102], [0.839, 0.127, 12.801], [9.176, 7.733, 5.757], [5.084, 4.227, 6.698], [10.095, 8.07, 7.053], [2.203, 3.553, 6.29], [0.196, 9.522, 7.409], [6.27, 3.27, 6.13], [4.989, 9.603, 8.123], [4.832, 1.543, 11.853], [9.394, 0.018, 7.323], [8.171, 1.416, 10.028], [4.682, 3.91, 9.882], [2.123, 1.965, 5.985], [2.187, 5.546, 10.915], [5.237, 2.528, 13.094], [5.919, 4.57, 10.72], [6.756, 10.362, 6.407], [8.835, 9.25, 5.139], [2.442, 7.159, 10.82], [3.98, 8.505, 12.55], [10.26, 2.956, 8.78], [2.582, 0.539, 6.572], [6.294, 7.138, 6.63], [2.977, 9.726, 10.408], [7.734, 7.048, 5.949], [2.227, 5.148, 12.489], [8.662, 3.909, 10.449], [6.3, 4.818, 12.279], [7.138, 6.232, 12.486], [9.756, 2.196, 12.126], [0.888, 0.919, 10.4], [10.331, 5.324, 7.561], [4.54, 2.382, 10.484], [0.892, 5.097, 10.023], [8.748, 2.734, 9.322], [3.412, 0.918, 12.415], [3.7, 4.014, 5.882], [5.905, 8.673, 9.119], [1.985, 0.558, 16.898], [1.892, 7.285, 22.354], [5.39, 0.602, 23.882], [0.142, 0.916, 22.055], [5.389, 3.409, 23.82], [5.082, 3.991, 18.594], [8.893, 2.035, 22.349], [4.04, 0.088, 16.34], [0.278, 5.542, 16.3], [1.89, 0.603, 23.877], [3.704, 2.686, 19.23], [7.89, 9.741, 18.809], [5.394, 8.662, 23.828], [5.393, 7.286, 22.358], [10.181, 3.061, 17.764], [2.0, 7.603, 20.21], [3.643, 9.951, 23.453], [7.328, 1.894, 15.145], [0.144, 9.953, 23.451], [0.222, 9.006, 16.094], [3.642, 0.917, 22.062], [8.892, 5.85, 23.879], [5.387, 5.849, 23.881], [7.146, 8.694, 21.876], [2.354, 5.419, 17.045], [0.142, 6.169, 22.06], [0.175, 7.254, 19.442], [5.513, 2.053, 20.215], [1.89, 5.849, 23.875], [3.642, 6.17, 22.059], [1.888, 3.41, 23.814], [7.141, 6.17, 22.066], [2.749, 7.059, 14.333], [3.635, 3.439, 21.864], [0.139, 4.698, 23.444], [5.447, 9.291, 19.621], [0.142, 8.69, 21.873], [8.855, 2.873, 20.188], [0.206, 3.458, 19.671], [3.638, 4.699, 23.446], [5.391, 2.035, 22.352], [5.928, 10.14, 16.964], [7.285, 2.126, 18.258], [7.143, 9.952, 23.458], [3.347, 9.076, 17.754], [1.891, 2.034, 22.346], [6.152, 0.451, 18.859], [1.895, 8.66, 23.823], [8.89, 3.411, 23.818], [0.137, 3.44, 21.861], [5.747, 5.458, 17.289], [1.061, 2.26, 16.357], [7.084, 7.73, 19.494], [9.208, 7.405, 17.859], [7.14, 3.444, 21.866], [7.142, 0.92, 22.068], [8.894, 8.662, 23.831], [4.23, 1.076, 18.246], [8.987, 10.267, 11.612], [7.14, 4.7, 23.45], [6.991, 3.614, 19.724], [3.835, 7.933, 19.466], [8.879, 7.31, 20.305], [8.897, 0.603, 23.879], [8.373, 2.732, 16.65], [1.867, 2.369, 20.106], [2.35, 3.435, 17.623], [5.392, 6.969, 20.289], [9.617, 0.888, 16.766], [3.65, 8.693, 21.872], [3.713, 6.281, 18.258], [8.893, 7.289, 22.359], [7.134, 5.493, 19.065], [1.503, 9.262, 17.417], [8.201, 8.918, 16.168], [9.197, 9.796, 17.472], [5.319, 0.216, 14.467], [1.89, 4.416, 14.97], [10.061, 7.264, 16.316], [6.603, 6.559, 15.315], [6.22, 7.498, 17.592], [7.625, 6.943, 14.01], [4.079, 5.269, 15.924], [1.897, 1.775, 14.554], [9.92, 4.668, 12.811], [5.694, 1.803, 14.658], [7.236, 4.329, 16.615], [4.619, 8.543, 15.326], [0.62, 5.322, 19.265], [4.58, 2.108, 15.899], [6.451, 8.532, 16.014], [0.252, 9.429, 18.701], [0.058, 4.76, 14.543], [2.728, 9.84, 14.464], [3.321, 5.318, 14.009], [9.312, 6.58, 14.602], [9.956, 3.209, 15.201]]}, "structure_after_r2SCAN": {"cell_angstrom": [10.5, 10.5, 29.0], "elements": "O O O O O Si O Si O O O O Si O Si O Si O Si O O O O Si O Si Si Si O Si O O O Si O Si Si O Si Si O O Si O O Si O Si O O O O O O O Si Si O O O O Si O O O O O O Si O O Si O Hf O O O O Hf Hf O O Hf O O Hf O O Hf O Hf O O O O O Hf O Hf O O O O O O O Hf O O O Hf Hf Hf O O Hf O Hf Hf O O O Hf Hf Hf O O O O O O Hf Hf Hf O O Hf O O O O O O Hf O Ti O Ti O O Ti O O V O O O V O O O O Ti O Ti O Ti O O", "tags": "0001011101010110011000000001011011100000001011011100110001011111101111011222212112112211212122221211222212212112211212122211112221121112111112121111111111111111111111111", "positions_angstrom": [[1.98, 3.914, 7.878], [7.871, 2.614, 7.996], [5.545, 5.747, 6.5], [5.014, 7.989, 10.191], [4.013, 0.08, 5.92], [10.476, 0.792, 11.688], [3.411, 4.482, 10.502], [9.044, 3.673, 11.969], [9.98, 6.447, 5.118], [7.555, 3.883, 12.641], [4.756, 4.007, 8.268], [6.401, 0.62, 11.59], [0.583, 4.335, 8.608], [7.209, 9.449, 9.834], [3.611, 8.246, 10.93], [0.914, 9.46, 8.858], [7.845, 2.907, 6.381], [1.819, 7.704, 17.142], [1.97, 0.011, 9.46], [8.814, 4.104, 5.86], [8.344, 1.584, 5.546], [6.611, 7.559, 8.177], [1.002, 4.284, 5.464], [5.262, 9.753, 6.536], [1.362, 9.98, 6.344], [8.335, 0.04, 6.068], [10.143, 5.045, 5.959], [7.755, 0.117, 10.813], [5.351, 8.254, 5.913], [2.516, 0.667, 13.326], [7.507, 8.762, 13.546], [2.798, 0.661, 8.172], [5.199, 5.32, 12.962], [3.84, 8.525, 14.068], [1.041, 0.237, 12.794], [9.176, 7.733, 5.757], [5.084, 4.227, 6.698], [10.095, 8.07, 7.053], [2.203, 3.553, 6.29], [0.196, 9.522, 7.409], [6.27, 3.27, 6.13], [4.989, 9.603, 8.123], [5.045, 1.538, 11.699], [9.394, 0.018, 7.323], [8.356, 1.327, 9.959], [4.741, 3.862, 9.871], [2.123, 1.965, 5.985], [2.213, 5.436, 10.988], [5.328, 2.68, 12.817], [5.996, 4.644, 10.551], [6.756, 10.362, 6.407], [8.835, 9.25, 5.139], [2.614, 6.994, 10.745], [4.021, 8.442, 12.484], [10.26, 2.956, 8.78], [2.582, 0.539, 6.572], [6.294, 7.138, 6.63], [2.953, 9.598, 10.351], [7.734, 7.048, 5.949], [2.044, 5.254, 12.617], [8.646, 3.884, 10.397], [6.504, 5.006, 12.045], [7.389, 6.392, 12.129], [9.84, 2.247, 12.098], [0.997, 0.956, 10.388], [10.331, 5.324, 7.561], [4.818, 2.284, 10.275], [0.943, 5.049, 10.033], [8.768, 2.704, 9.296], [3.668, 0.805, 12.174], [3.7, 4.014, 5.882], [5.963, 8.701, 9.109], [2.491, 0.965, 16.612], [2.528, 7.465, 21.926], [6.026, 0.782, 23.454], [0.778, 1.096, 21.627], [6.025, 3.59, 23.392], [5.694, 4.32, 18.333], [9.529, 2.215, 21.921], [4.528, 0.428, 16.095], [0.783, 5.989, 15.674], [2.526, 0.783, 23.449], [4.318, 3.011, 18.973], [8.419, 9.974, 18.484], [6.03, 8.843, 23.4], [6.029, 7.466, 21.93], [10.81, 3.248, 17.337], [2.596, 7.82, 19.812], [4.279, 10.131, 23.025], [7.762, 2.156, 14.766], [0.78, 10.133, 23.023], [0.689, 9.373, 15.724], [4.278, 1.097, 21.634], [9.529, 6.03, 23.451], [6.024, 6.029, 23.453], [7.782, 8.874, 21.448], [2.734, 5.838, 16.922], [0.778, 6.349, 21.631], [0.765, 7.628, 19.019], [6.17, 2.313, 19.833], [2.527, 6.029, 23.447], [4.278, 6.35, 21.631], [2.524, 3.59, 23.386], [7.778, 6.35, 21.638], [3.112, 7.144, 14.52], [4.272, 3.619, 21.436], [0.776, 4.879, 23.016], [6.01, 9.62, 19.293], [0.778, 8.87, 21.445], [9.537, 3.196, 19.725], [0.891, 3.733, 19.217], [4.274, 4.879, 23.017], [6.027, 2.215, 21.924], [6.452, 10.404, 16.614], [7.875, 2.408, 17.867], [7.779, 10.132, 23.029], [3.819, 9.439, 17.444], [2.527, 2.214, 21.918], [6.736, 0.748, 18.491], [2.531, 8.841, 23.395], [9.527, 3.591, 23.39], [0.773, 3.62, 21.433], [6.398, 5.74, 17.016], [1.798, 2.791, 15.973], [7.694, 8.025, 19.135], [9.749, 7.7, 17.443], [7.776, 3.624, 21.438], [7.778, 1.1, 21.64], [9.53, 8.842, 23.403], [4.814, 1.41, 17.924], [9.169, 10.266, 11.612], [7.776, 4.88, 23.022], [7.649, 3.88, 19.318], [4.432, 8.279, 19.124], [9.49, 7.513, 19.89], [9.533, 0.784, 23.451], [8.955, 2.963, 16.196], [2.458, 2.567, 19.75], [2.942, 3.804, 17.503], [5.986, 7.236, 19.865], [9.832, 1.071, 16.402], [4.287, 8.873, 21.444], [4.26, 6.654, 17.868], [9.529, 7.469, 21.931], [7.777, 5.778, 18.675], [1.978, 9.674, 17.043], [8.704, 9.071, 15.728], [9.649, 10.001, 17.088], [5.652, 0.513, 14.247], [2.48, 4.474, 15.013], [10.46, 7.649, 15.798], [7.099, 6.768, 14.983], [6.773, 7.796, 17.256], [7.983, 7.194, 13.599], [4.708, 5.402, 15.704], [2.446, 1.975, 14.21], [9.954, 4.827, 12.601], [6.101, 2.108, 14.336], [7.824, 4.577, 16.283], [5.086, 8.734, 15.057], [1.326, 5.637, 18.651], [5.078, 2.476, 15.618], [6.916, 8.802, 15.658], [0.749, 9.737, 18.356], [0.632, 5.048, 14.003], [3.04, 9.946, 14.376], [3.845, 5.437, 14.145], [9.702, 7.015, 14.074], [10.594, 3.494, 14.823]]}, "run_times": ["melt and quench of 2 cells with the learned potential PET-MAD, 64 runs (169 atoms): 1,965 to 6,290 s each on 4 vCPUs (AMD EPYC, Intel Xeon).", "r²SCAN relaxation, 128 runs (169 atoms): 113 to 1,026 s each on 16 vCPUs (AMD EPYC, Intel Xeon).", "HSE06 single point, 4 runs (169 atoms): 698 to 1,092 s each on 16 vCPUs (AMD EPYC, Intel Xeon)."]}